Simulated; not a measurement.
{"title": "A matched pair for the selective deposition of Mo: Mo(cht)(CO)₃, with BuPO₃H₂ as the inhibitor, on TiN(100) and on SiO₂", "precursor": "Mo(cht)(CO)₃ [tricarbonyl(cycloheptatriene)molybdenum]", "inhibitor": "BuPO₃H₂ [butylphosphonic acid]", "co-reactant": "H₂ [hydrogen]", "series": ["Selective deposition: each precursor, after BuPO₃H₂ [butylphosphonic acid], on two surfaces. The first is bare TiN(100), and the second is amorphous SiO₂ with 4.1 OH per nm²", "Selective deposition: Mo(cht)(CO)₃ [tricarbonyl(cycloheptatriene)molybdenum], after each inhibitor, on two surfaces. The first is bare TiN(100), and the second is amorphous SiO₂ with 4.1 OH per nm²"], "method": "Plane-wave PAW DFT, on periodic slabs. Learned potentials quenched any glass and proposed the poses and paths, and r²SCAN+rVV10 refined the lowest, so it gives the structures, bond lengths and charges. The other functionals' energies are single points on those structures, with hybrids only where the slab has a gap. A lower pose or path may exist, and only a few sorts of first reaction were searched. On a layer those were up to three sorts at what is left of the surface, and one attack on the inhibitor.", "known_errors": "Such calculations failed our test of whether they predict a measured selectivity. A kinetic rule, which we fixed beforehand, turned their energies into a call of growth on one surface, on the other, or with no selectivity. It was right for 22 of 50 published cases (44%), where always saying “no selectivity” is right for 25. Of the 25 selective cases it got 6 and had 3 backwards, and it called 9 of the other 25 selective. Where all the functionals agreed it was right for 19 of 38. On 24 further cases it got 11, as does that same guess. This tests the slabs, the energies and that rule together, and says nothing of any one energy's accuracy. The simpler comparisons of rates that are given here weren't tested themselves, and neither they nor the methods' agreement should be read as a forecast of whether or where a film grows. Each surface is one small, ideal patch, which is taken to stay as it is. A rate is that of the most reactive site that was found, however scarce, so a face with few such sites can seem as reactive as one with many. Steps, grain boundaries, dirt, later reactions, the precursor's decomposition in the gas and the growth of nuclei are left out, so a ratio of first steps' rates isn't a film's selectivity. This method's transition states missed our check against measurements: r²SCAN+rVV10 put 18 of 19, mostly of small molecules on silicon and metals, lower against the gas than experiments do, and was off by 0.38 eV on average (76% of their mean size, or 3.7 decades in a rate at 250 °C), and rev-vdW-DF2 by 0.30 eV (59%). A second check judged r²SCAN+rVV10's mean errors by pass marks that we fixed beforehand. Its measurements are mostly of small molecules, and its desorptions mostly of weakly bound ones, near 200 K. The 55 free-energy barriers to desorption from metals were 22% off, mostly too high, which passes, but is no better than guessing one value for all (rev-vdW-DF2 was 30% off, mostly too low, and misses). Without Au and Ag r²SCAN+rVV10's error is 32%, which would miss. The 31 on bare oxides and graphite were 18% off, which passes (rev-vdW-DF2 was 29% off, and misses). The 20 prefactors of desorption were 1.5 decades off, mostly too high, which only just passes, but is no better than guessing one value for all. The 16 free-energy barriers to a first reaction on metals were 26% off, mostly too low, which misses (rev-vdW-DF2 was 26% off, mostly too low, and misses). The 14 free-energy barriers to a layer's decomposition on metals were 51% off, mostly too high, which misses, and is no better than guessing one value for all (rev-vdW-DF2 was 50% off, and misses). The worst was four times too high, in a perfect layer that left its fragments no free site, and 3 more layers gave no value. The 10 chances that a precursor reacts at a collision were 4.2 decades off, too high in 8, which misses, and is no better than guessing one value for all (rev-vdW-DF2 was 4.0 decades off, too high in 8, and misses). About half of those references are our estimates from the dose that saturates a face, whereas the calculation is for its best site. The 12 chances that H₂ or CH₄ reacts at a collision with a metal were 1.6 decades off, too high in 12, which passes (rev-vdW-DF2 was 1.0 decades off, too high in 10, and passes). The 43 full layers' densities were 27% off, which misses. On metals the outcome was right for 42 of 43 molecules that react on heating, and 18 of 27 that leave whole, which misses. Another 5 of its slowest cases hadn't ended. No rate was checked for a precursor of Mo, Ru or Hf, on a native oxide, or for any precursor on a layer. The SiO₂ slab isn't in its lowest form. The values here count from the slab as it was prepared, unless they say otherwise.", "definitions": "Energies are electronic ones, in eV, with no zero-point term. A binding energy, a top and a reaction energy count from the surface and the molecule apart, and are negative where they lie lower. A reaction's top is its highest saddle, or what stands in for one, and its products may lie higher still. Its barrier is that top above the whole molecule's bound state, as it's given. No barrier was searched between that state and the gas or a path's start, so the desorption barrier is taken as the binding's size. A reaction's values are those of the site where its path was followed, and its product may lie lower at another. A table of the fastest reaction's rates takes each method's own fastest at each temperature. But on a layer each reaction's way in from the gas was followed too, and gives the top where it's the harder step. A layer's loss counts from the intact layer, with any co-reactant apart. It's that of one of the better-held molecules, so a weaker one may go sooner, and the last ones later. A method that has no value for it is given r²SCAN+rVV10's in the fates. Those and the uptakes are a freshly dosed layer's, before any co-reactant. A star marks what is bound to the surface, and ·H a molecule or ligand that has taken up a hydrogen.", "rates": {"about": "Rates are by transition-state theory, from each named method's energies on r²SCAN+rVV10's structures, with a value for each temperature. The spread is the range of the methods' logarithms. rev-vdW-DF2 and optB88-vdW are close kin, so their agreement shows little. Gases are ideal, with their translation, rigid rotation, symmetry number and spin. Calculated vibrations are r²SCAN+rVV10's harmonic ones, of the whole molecule and of the surface's light atoms that it engages. A small imaginary one counts as real, and any under 50 cm⁻¹ is raised to that. Estimated vibrations come from a rule of ours, which turns a gas's rigid motions into soft vibrations and is fitted to calculated ones, so their prefactors are only typical ones. On 919 calculated states, most of them outside that fit, it misses the free energy's thermal part by 12% on average (about 13-fold in a rate at 280 °C), and by far more with bulky ligands, so it's shifted to match a like calculated state where there is one. For a bulky precursor that is bonded or reacting on an insulator's layer, that shift instead comes from fits of ours to how tightly its structure is held, made on about 4,000 calculated states. With each face left out in turn, they miss those states' thermal part by 5% on average (about threefold in a rate at 250 °C). They're less sure in the most crowded states, and at a top that is no saddle. On a conductor's layer the same fits are used, and are less sure, since they were made on insulators. They're corrected there by half of their mean miss on the clean face, for that precursor or else for others. Every site is taken to cover 0.2 nm², to match the calculated one, to ignore its neighbours and to trap each molecule that strikes it while it's empty. Desorption follows from that by detailed balance. “At once” marks a constant over kT/h, about 10¹³ s⁻¹, where this theory fails and no spread is given. A reaction's rate is how fast an unreacted site is converted for good, if that were its only reaction. A product can fall back until its by-product leaves, or until a further step uses it up, which is assumed to take a second. Only the time that a site spends unreacted is counted, so a rate can exceed that step's. A reaction with no barrier, whose product lies below the bound molecule, is taken straight from the gas, with no wait as that molecule, so its rate is an upper limit. A layer's group that leaves as a molecule counts as lost only once it's in the gas. An H atom that splits off an arriving molecule on a metal is assumed not to return. The rate includes the wait for a molecule, so it can't exceed the collisions, and methods that all reach that limit may still differ on the barrier. Tunnelling, other conformers and a weakly bound molecule's free gliding are left out, so the spread isn't the whole error. These are single steps on an ideal face, and not rates of growth.", "celsius": [150, 250, 350], "pressures_Pa": {"precursor": 10, "inhibitor": 100, "co-reactant": 100}}, "surfaces": {"TiN(100)": {"is": "bare TiN(100)", "work_function_eV": {"r²SCAN+rVV10": 2.79}}, "SiO₂": {"is": "amorphous SiO₂ with 4.1 OH per nm²", "note": "This is one patch of 1.5 nm² of one glass, whose sites differ from each other and from other patches'. It has strained small rings, and hollows about 5 Å deep.", "slab's_band_edges_from_the_vacuum_eV": {"r²SCAN+rVV10": {"highest_filled": -8.15, "lowest_empty": -1.93}, "HSE06-D3(BJ)": {"highest_filled": -9.09, "lowest_empty": -1.75}}}}, "precursor_on_the_clean_surfaces": {"TiN(100)": {"doubts": ["Some of these results are doubtful; see the notes after them."], "whole_molecule": {"held_by": "1 bond between its Mo and the face's N and 3 bonds between its C and the face's Ti", "shortest_distances_Å": {"its Mo to the face's N": 2.1, "its C to the face's Ti": 2.57}, "its_most_stretched_bond": "Mo–C, by 92%", "bader_charge_of_the_bound_molecule_e": -1.02, "binding_energy_eV": {"r²SCAN+rVV10": -2.32, "rev-vdW-DF2": -1.86, "optB88-vdW": -2.1, "spread": "0.46 eV (20%)"}, "vibrations": "calculated", "desorption": {"log10_prefactor_per_second_at_250_C": 19.4, "log10_rate_constant_per_second": {"r²SCAN+rVV10": [-7.8, -2.6, 0.9], "rev-vdW-DF2": [-2.3, 1.9, 4.7], "optB88-vdW": [-5.2, -0.4, 2.7], "spread": [5.5, 4.5, 3.8]}}}, "fastest_reaction_by_r²SCAN+rVV10_at_250_C": {"equation": "Mo(cht)(CO)₃ → Mo(cht)(CO)₂* + CO*", "doubts": ["Its top is the highest structure on the lowest way through all that DFT's search calculated, and may be no true saddle.", "Some of these results are doubtful; see the notes after them."], "sort": "scission of its Mo–CO bond", "lengths_at_its_top_Å": {"Mo–C, parting": 2.22}, "bader_charge_of_the_gas's_atoms_at_its_end_e": -1.18, "reaction_energy_eV": {"r²SCAN+rVV10": -2.63, "rev-vdW-DF2": -2.12, "optB88-vdW": -2.36, "spread": "0.51 eV (19%)"}, "vibrations": "calculated", "log10_prefactor_per_second_at_250_C": 13.5, "notes_on_the_results": {"doubts": ["An approximate top stands in for its transition state, so its rate is rough. By r²SCAN+rVV10 at 250 °C its product mostly falls back, so its rate rests on the assumed further step, and would be higher if that is quicker.", "Its reaction energy is that of a lower form of the product, to which no way was calculated."]}}, "other_reactions": [{"equation": "Mo(cht)(CO)₃ → MoC₁₀H₈O₃*, with new covalent bonds", "r²SCAN+rVV10": {"reaction_energy_eV": -1.68}, "notes_on_the_results": {"doubts": ["At 250 °C its product mostly falls back."]}}, {"equation": "Mo(cht)(CO)₃ → C₁₀H₇MoO₃* + H*, by C–H scission, on the face's metal atoms", "r²SCAN+rVV10": {"reaction_energy_eV": -1.13}}, {"equation": "Mo(cht)(CO)₃ → C₁₀H₇MoO₃* + H*, by C–H scission, with the H going to the face's N", "doubts": ["Some of these results are doubtful; see the notes after them."], "r²SCAN+rVV10": {"reaction_energy_eV": -0.84}, "notes_on_the_results": {"doubts": ["At 250 °C its product mostly falls back.", "Its reaction energy is that of a lower form of the product, to which no way was calculated."]}}], "notes_on_the_results": {"doubts": ["The bound molecule has a bond far longer than in the gas (Mo–C, by 92%), so it's only loosely called whole. Its binding, and the barriers that count from it, are those of a molecule that has already opened or partly come apart."]}}, "SiO₂": {"cell": "1.45 nm², 101 atoms before the gas, 1×1 k-points and 540 eV", "doubts": ["The loss of its triene wasn't among the sorts that were searched, and might be faster than any that is given."], "whole_molecule": {"held_by": "2 hydrogen bonds between its O and the face's H", "shortest_distances_Å": {"its O to the face's H": 1.8}, "its_most_stretched_bond": "Mo–C, by 3%", "bader_charge_of_the_bound_molecule_e": 0.03, "binding_energy_eV": {"r²SCAN+rVV10": -1.15, "rev-vdW-DF2": -1.04, "optB88-vdW": -1.39, "HSE06-D3(BJ)": -1.27, "ωB97M-V": -1.16, "spread": "0.35 eV (30%)"}, "vibrations": "calculated", "desorption": {"log10_prefactor_per_second_at_250_C": 19.2, "log10_rate_constant_per_second": {"r²SCAN+rVV10": [6.8, 9.2, 10.8], "rev-vdW-DF2": [8.1, 10.3, 11.7], "optB88-vdW": [4.0, 6.9, 8.8], "HSE06-D3(BJ)": [5.3, 8.0, 9.8], "ωB97M-V": [6.7, 9.1, 10.7], "spread": [4.1, 3.4, 2.9]}}}, "fastest_reaction_by_r²SCAN+rVV10_at_250_C": {"equation": "O–H* + Mo(cht)(CO)₃ → O–Mo(CO)₃(cht·H)*", "doubts": ["Some of these results are doubtful; see the notes after them."], "sort": "addition of the face's O–H to its cht ligand and its Mo", "lengths_at_its_top_Å": {"O–H, parting": 1.39, "H–C, forming": 1.4, "Mo–O, forming": 3.32}, "bader_charge_of_the_gas's_atoms_at_its_end_e": 0.75, "reaction_energy_eV": {"r²SCAN+rVV10": -1.12, "rev-vdW-DF2": -1.01, "optB88-vdW": -1.33, "HSE06-D3(BJ)": -1.15, "ωB97M-V": -1.28, "spread": "0.32 eV (29%)"}, "vibrations": "calculated", "log10_prefactor_per_second_at_250_C": 13.8, "notes_on_the_results": {"doubts": ["By r²SCAN+rVV10 at 250 °C its product mostly falls back, so its rate rests on the assumed further step, and would be higher if that is quicker.", "A path with a saddle 0.14 eV lower was passed over, for its poorer product or its other stages."]}}, "other_reactions": [{"equation": "Mo(cht)(CO)₃ → Mo(cht)(CO)₂* + CO", "r²SCAN+rVV10": {"reaction_energy_with_the_by_product_in_the_gas_eV": 0.73}}]}}, "inhibitor_on_the_clean_surfaces": {"TiN(100)": {"whole_molecule": {"held_by": "1 bond between its P and the face's N and 3 bonds between its O and the face's Ti", "shortest_distances_Å": {"its P to the face's N": 1.66, "its O to the face's Ti": 2.11}, "its_most_stretched_bond": "P–O, by 15%", "bader_charge_of_the_bound_molecule_e": -0.02, "binding_energy_eV": {"r²SCAN+rVV10": -1.8, "rev-vdW-DF2": -1.46, "optB88-vdW": -1.58, "spread": "0.34 eV (19%)"}, "vibrations": "calculated", "desorption": {"log10_prefactor_per_second_at_250_C": 20.9, "log10_rate_constant_per_second": {"r²SCAN+rVV10": [0.8, 4.7, 7.3], "rev-vdW-DF2": [4.8, 7.9, 10.0], "optB88-vdW": [3.4, 6.7, 9.0], "spread": [4.0, 3.2, 2.7]}}}, "fastest_reaction_by_r²SCAN+rVV10_at_250_C": {"equation": "BuPO₃H₂ → O₂P(OH)Bu* + H*, by O–H scission, with the H going to the face's N", "doubts": ["Some of these results are doubtful; see the notes after them."], "sort": "scission of its O–H bond at the face's N", "bader_charge_of_the_gas's_atoms_at_its_end_e": -0.43, "reaction_energy_eV": {"r²SCAN+rVV10": -2.67, "rev-vdW-DF2": -2.26, "optB88-vdW": -2.5, "spread": "0.41 eV (15%)"}, "vibrations": "calculated", "notes_on_the_results": {"doubts": ["No barrier was found on the path to its product, so its rate is an upper limit."]}}, "notes_on_the_results": {"doubts": ["The bound molecule's P has become five-fold, by a covalent bond to the face's N. The binding includes that addition, and no barrier to it was searched for."]}}, "SiO₂": {"cell": "1.45 nm², 101 atoms before the gas, 1×1 k-points and 540 eV", "whole_molecule": {"held_by": "2 hydrogen bonds between its O and the face's H and 2 hydrogen bonds between its H and the face's O", "shortest_distances_Å": {"its O to the face's H": 1.61, "its H to the face's O": 1.77}, "bader_charge_of_the_bound_molecule_e": 0.02, "binding_energy_eV": {"r²SCAN+rVV10": -1.62, "rev-vdW-DF2": -1.52, "optB88-vdW": -1.73, "HSE06-D3(BJ)": -1.7, "ωB97M-V": -1.57, "spread": "0.21 eV (13%)"}, "vibrations": "calculated", "desorption": {"log10_prefactor_per_second_at_250_C": 20.7, "log10_rate_constant_per_second": {"r²SCAN+rVV10": [2.3, 5.8, 8.2], "rev-vdW-DF2": [3.5, 6.8, 9.0], "optB88-vdW": [1.0, 4.8, 7.3], "HSE06-D3(BJ)": [1.3, 5.0, 7.5], "ωB97M-V": [2.9, 6.3, 8.6], "spread": [2.5, 2.0, 1.7]}}}, "fastest_reaction_by_r²SCAN+rVV10_at_250_C": {"equation": "OH* + BuPO₃H₂ → O₂P(OH)Bu* + H₂O", "sort": "condensation of its O–H with the face's O–H group", "lengths_at_its_top_Å": {"O–H, parting": 1.57, "Si–O, parting": 2.0, "H–O, forming": 1.0, "Si–O, forming": 1.71}, "reaction_energy_with_the_by_product_in_the_gas_eV": {"r²SCAN+rVV10": -0.85, "rev-vdW-DF2": -0.8, "optB88-vdW": -0.96, "HSE06-D3(BJ)": -0.97, "ωB97M-V": -0.88, "spread": "0.17 eV (20%)"}, "the_same_with_the_product_settled_to_a_lower_form_which_the_rates_do_not_use_eV": {"r²SCAN+rVV10": -1.06, "rev-vdW-DF2": -1.01, "optB88-vdW": -1.19, "HSE06-D3(BJ)": -1.18, "ωB97M-V": -1.04, "spread": "0.18 eV (17%)"}, "desorption_barrier_of_the_by_product_eV": {"r²SCAN+rVV10": 0.46, "rev-vdW-DF2": 0.36, "optB88-vdW": 0.41, "HSE06-D3(BJ)": 0.38, "ωB97M-V": 0.41, "spread": "0.10 eV (22%)"}, "vibrations": "calculated", "log10_prefactor_per_second_at_250_C": 12.1}, "other_reactions": [{"equation": "BuPO₃H₂ → O₂P(OH)Bu* + H*, by O–H scission, opening one of the face's Si–O bonds", "doubts": ["Some of these results are doubtful; see the notes after them."], "r²SCAN+rVV10": {"reaction_energy_eV": -1.45}, "notes_on_the_results": {"doubts": ["At 250 °C its product mostly falls back.", "Its top has no imaginary vibration among the atoms that were moved, so it's very flat, or needs more of the face to move.", "Its reaction energy is that of a lower form of the product, to which no way was calculated."]}}]}}, "inhibitor_layers": {"TiN(100)": {"form": "a layer of PC₄H₁₀O₃ from BuPO₃H₂, held by O–Ti bonds (BuPO₃H₂ → PC₄H₁₀O₃* + ½ H₂)", "doubts": ["Some of these results are doubtful; see the notes after them."], "molecules_in_the_cell": 10, "molecules_per_nm2": 5.6, "height_Å": 8.7, "bonds_to_the_face": {"O–Ti": {"for_each_molecule": 2.0, "mean_Å": 2.04}}, "share_of_the_face_hidden_from_above": 1.0, "widest_opening_from_above_Å": 0.0, "widest_opening_with_one_missing_Å": 1.9, "energy_of_adding_the_first_eV": {"r²SCAN+rVV10": -3.25, "rev-vdW-DF2": -2.82, "optB88-vdW": -3.09, "spread": "0.43 eV (13%)"}, "loss_by_heat": {"equation": "2 PC₄H₁₀O₃* → PC₄H₁₀O₂* + PC₄H₉O₃* + HO*", "doubts": ["An acid's layer on a metal may also decompose by C–H scission, which wasn't searched, and so may go far sooner than this.", "Some of these results are doubtful; see the notes after them."], "reaction_energy_eV": {"r²SCAN+rVV10": 2.65, "rev-vdW-DF2": 2.56, "optB88-vdW": 2.51, "spread": "0.14 eV (5%)"}, "vibrations": "calculated and estimated", "notes_on_the_results": {"doubts": ["By r²SCAN+rVV10 at 250 °C its product mostly falls back, so its rate of crossing is an upper limit on its decomposing by this path.", "In 2 PC₄H₁₀O₃* → PC₄H₁₀O₂* + PC₄H₉O₃* + HO* nothing was followed to the gas. Its products lie where the path ended, which may be far above their lowest places. So the molecule may decompose nearly as fast as it crosses that top."]}}, "loss_by_H₂": {"equation": "C₄H₁₀O₃P* + H₂ → BuPO₃H₂ + H*", "doubts": ["Some of these results are doubtful; see the notes after them."], "note": "In r²SCAN+rVV10 its top is crossed far faster than this, and the rate is set by the escape of what leaves.", "reaction_energy_with_the_by_product_adsorbed_eV": {"r²SCAN+rVV10": 2.33, "rev-vdW-DF2": 2.24, "optB88-vdW": 2.33, "spread": "0.09 eV (4%)"}, "vibrations": "calculated", "notes_on_the_results": {"doubts": ["A stretch of its way has no located saddle, and a higher one may lie there.", "This is of H₂'s binding. No bound state of the whole molecule was found."]}}, "notes_on_the_results": {"doubts": ["The program warned of the cell with 6 molecules (density in vacuum).", "The program warned of the cell with 7 molecules (density in vacuum).", "The program warned of the cell with 8 molecules (density in vacuum).", "The program warned of the cell with 9 molecules (density in vacuum).", "The program warned of the cell with 10 molecules (density in vacuum).", "The program warned of the cell with 11 molecules (density in vacuum).", "The program warned of the layer with a hole (density in vacuum)."]}}, "SiO₂": {"form": "a layer of PC₄H₁₀O₃ from BuPO₃H₂, held by O–Si bonds, in place of some of the face's OH (BuPO₃H₂ + OH* → PC₄H₁₀O₃* + H₂O)", "molecules_in_the_cell": 5, "molecules_per_nm2": 3.4, "height_Å": 6.0, "bonds_to_the_face": {"O–Si": {"for_each_molecule": 1.0, "mean_Å": 1.62}}, "hydrogen_bonds": {"the face's O–H to its O": {"for_each_molecule": 0.2, "mean_Å": 1.59}, "its O–H to the face's O": {"for_each_molecule": 0.2, "mean_Å": 1.89}}, "share_of_the_face_hidden_from_above": 0.88, "widest_opening_from_above_Å": 2.2, "widest_opening_with_one_missing_Å": 2.9, "face's_protons_left_in_the_cell": {"O–H": 1}, "energy_of_adding_the_first_eV": {"r²SCAN+rVV10": -1.03, "rev-vdW-DF2": -1.0, "optB88-vdW": -1.17, "HSE06-D3(BJ)": -1.16, "ωB97M-V": -1.01, "spread": "0.17 eV (17%)"}, "loss_by_heat": {"equation": "C₄H₁₀O₃P* + H* → BuPO₃H₂", "doubts": ["Some of these results are doubtful; see the notes after them."], "note": "In r²SCAN+rVV10 its top is crossed far faster than this, and the rate is set by the escape of what leaves.", "reaction_energy_with_the_by_product_in_the_gas_eV": {"r²SCAN+rVV10": 3.76, "rev-vdW-DF2": 3.46, "optB88-vdW": 3.73, "HSE06-D3(BJ)": 3.72, "ωB97M-V": 3.72, "spread": "0.30 eV (8%)"}, "vibrations": "calculated", "notes_on_the_results": {"doubts": ["The layer is crowded, in that its weakest molecule gains 0.4 eV less than a lone one in r²SCAN+rVV10. Any one molecule's loss can relieve that, so a fast loss may only thin the layer.", "At the end of the path of C₄H₁₀O₃P* + H* → BuPO₃H₂, what should leave has given a proton away, and is still bonded to the face's Si. So that state isn't the equation's products, and no energy is given for those on the surface."]}}, "loss_by_H₂": {"equation": "C₄H₁₀O₃P* + H₂ → BuPO₃H₂ + H*", "doubts": ["Some of these results are doubtful; see the notes after them."], "vibrations": "calculated", "notes_on_the_results": {"doubts": ["The layer is crowded, in that its weakest molecule gains 0.4 eV less than a lone one in r²SCAN+rVV10. Any one molecule's loss can relieve that, so a fast loss may only thin the layer."]}}}}, "precursor_on_a_full_layer": {"TiN(100)": {"cell": "1.78 nm², with 340 atoms in the slab and its layer, 2×2 k-points and a cutoff of 540 eV", "not_searched": ["The clean face's reaction Mo(cht)(CO)₃ → C₁₀H₇MoO₃* + H*, by C–H scission, with the H going to the face's N wasn't searched here.", "The clean face's reaction Mo(cht)(CO)₃ → MoC₁₀H₈O₃*, with new covalent bonds wasn't searched here."], "whole_molecule": {"held_by": "no bond or hydrogen bond, going by distances", "shortest_distances_Å": {"its O to an inhibitor's H": 2.55}, "height_of_its_Mo_above_the_undisturbed_layer's_highest_heavy_atom_Å": 4.0, "bader_charge_of_the_bound_molecule_e": -0.02, "binding_energy_eV": {"r²SCAN+rVV10": -0.43, "rev-vdW-DF2": -0.38, "optB88-vdW": -0.57, "spread": "0.19 eV (44%)"}, "vibrations": "estimated", "desorption": {"log10_rate_constant_per_second": {"r²SCAN+rVV10": ["at once", "at once", "at once"], "rev-vdW-DF2": ["at once", "at once", "at once"], "optB88-vdW": [12.4, "at once", "at once"]}}}}, "SiO₂": {"cell": "1.45 nm², with 181 atoms in the slab and its layer, 1×1 k-points and a cutoff of 540 eV", "whole_molecule": {"held_by": "no bond or hydrogen bond, going by distances", "shortest_distances_Å": {"its H to an inhibitor's O": 2.38}, "height_of_its_Mo_above_the_undisturbed_layer's_highest_heavy_atom_Å": 0.4, "bader_charge_of_the_bound_molecule_e": -0.01, "binding_energy_eV": {"r²SCAN+rVV10": -0.76, "rev-vdW-DF2": -0.68, "optB88-vdW": -0.98, "HSE06-D3(BJ)": -0.78, "ωB97M-V": -0.82, "spread": "0.30 eV (39%)"}, "vibrations": "estimated", "desorption": {"log10_prefactor_per_second_at_250_C": 17.9, "log10_rate_constant_per_second": {"r²SCAN+rVV10": [11.5, 12.8, "at once"], "rev-vdW-DF2": [12.4, "at once", "at once"], "optB88-vdW": [9.0, 10.7, 11.8], "HSE06-D3(BJ)": [11.3, 12.6, "at once"], "ωB97M-V": [10.8, 12.2, 13.1], "spread": [3.4, null, null]}}}, "fastest_reaction_by_r²SCAN+rVV10_at_250_C": {"equation": "[C₄H₁₀O₃P]* + Mo(cht)(CO)₃ → [C₄H₁₀O₃P]Mo(cht)(CO)₂* + CO, where the inhibitor's group is in square brackets", "doubts": ["Some of these results are doubtful; see the notes after them."], "sort": "an attack at a lone pair of the inhibitor's O", "lengths_at_its_top_Å": {"Mo–C, parting": 2.81, "Mo–O, forming": 2.31}, "reaction_energy_with_the_by_product_in_the_gas_eV": {"r²SCAN+rVV10": 0.9, "rev-vdW-DF2": 1.1, "optB88-vdW": 0.68, "HSE06-D3(BJ)": 0.92, "ωB97M-V": 0.41, "spread": "0.69 eV (77%)"}, "desorption_barrier_of_the_by_product_eV": {"r²SCAN+rVV10": 0.27, "rev-vdW-DF2": 0.25, "optB88-vdW": 0.35, "HSE06-D3(BJ)": 0.28, "ωB97M-V": 0.29, "spread": "0.10 eV (37%)"}, "vibrations": "estimated", "log10_prefactor_per_second_at_250_C": 13.2, "notes_on_the_results": {"doubts": ["Its saddle wasn't followed down to the reactants and the products."]}}, "other_reactions": [{"equation": "O–H* + Mo(cht)(CO)₃ → O–Mo(CO)₃(cht·H)*", "doubts": ["Some of these results are doubtful; see the notes after them."], "r²SCAN+rVV10": {"reaction_energy_eV": 1.09}, "notes_on_the_results": {"doubts": ["At 250 °C its product mostly falls back.", "Its saddle wasn't followed down to the reactants and the products.", "Other bonds changed too, or an inhibitor was pushed up, and the energies include that."]}}]}}, "precursor_on_a_layer_with_one_molecule_missing": {"TiN(100)": {"cell": "1.78 nm², with 322 atoms in the slab and its layer, 2×2 k-points and a cutoff of 540 eV", "not_searched": ["The clean face's reaction Mo(cht)(CO)₃ → C₁₀H₇MoO₃* + H*, by C–H scission, with the H going to the face's N wasn't searched here.", "The clean face's reaction Mo(cht)(CO)₃ → MoC₁₀H₈O₃*, with new covalent bonds wasn't searched here."], "whole_molecule": {"held_by": "no bond or hydrogen bond, going by distances", "shortest_distances_Å": {"its H to an inhibitor's H": 2.14}, "height_of_its_Mo_above_the_undisturbed_layer's_highest_heavy_atom_Å": 2.5, "bader_charge_of_the_bound_molecule_e": -0.08, "binding_energy_eV": {"r²SCAN+rVV10": -0.57, "rev-vdW-DF2": -0.48, "optB88-vdW": -0.73, "spread": "0.25 eV (44%)"}, "vibrations": "estimated", "desorption": {"log10_rate_constant_per_second": {"r²SCAN+rVV10": [12.5, "at once", "at once"], "rev-vdW-DF2": ["at once", "at once", "at once"], "optB88-vdW": [10.5, 12.0, 12.9]}}}, "fastest_reaction_by_r²SCAN+rVV10_at_250_C": {"equation": "[C₄H₁₀O₃P]* + Mo(cht)(CO)₃ → [C₄H₁₀O₃P]Mo(cht)(CO)₂* + CO, where the inhibitor's group is in square brackets", "doubts": ["Its way in between the inhibitors wasn't followed all the way from the gas, and may have a higher point."], "sort": "an attack at a lone pair of the inhibitor's O", "lengths_at_its_top_Å": {"Mo–C, parting": 3.78, "Mo–O, forming": 2.32}, "reaction_energy_with_the_by_product_in_the_gas_eV": {"r²SCAN+rVV10": 2.58, "rev-vdW-DF2": 3.01, "optB88-vdW": 2.5, "spread": "0.51 eV (20%)"}, "desorption_barrier_of_the_by_product_eV": "The products lie under 0.1 eV higher apart than where the path ended, which may be a strained state.", "vibrations": "estimated", "log10_prefactor_per_second_at_250_C": 10.9}}, "SiO₂": {"cell": "1.45 nm², with 165 atoms in the slab and its layer, 1×1 k-points and a cutoff of 540 eV", "doubts": ["Some of these results are doubtful; see the notes after them."], "whole_molecule": {"held_by": "no bond or hydrogen bond, going by distances", "shortest_distances_Å": {"its H to an inhibitor's O": 2.22}, "height_of_its_Mo_above_the_undisturbed_layer's_highest_heavy_atom_Å": -2.1, "bader_charge_of_the_bound_molecule_e": 0.0, "binding_energy_eV": {"r²SCAN+rVV10": -0.64, "rev-vdW-DF2": -0.58, "optB88-vdW": -1.03, "HSE06-D3(BJ)": -0.71, "ωB97M-V": -0.78, "spread": "0.45 eV (70%)"}, "vibrations": "estimated", "desorption": {"log10_prefactor_per_second_at_250_C": 17.9, "log10_rate_constant_per_second": {"r²SCAN+rVV10": [11.6, 12.9, "at once"], "rev-vdW-DF2": [12.4, "at once", "at once"], "optB88-vdW": [7.0, 9.1, 10.5], "HSE06-D3(BJ)": [10.8, 12.1, 13.1], "ωB97M-V": [10.0, 11.5, 12.5], "spread": [5.4, null, null]}}}, "fastest_reaction_by_r²SCAN+rVV10_at_250_C": {"equation": "[C₄H₁₀O₃P]* + Mo(cht)(CO)₃ → [C₄H₁₀O₃P]Mo(cht)(CO)₂* + CO, where the inhibitor's group is in square brackets", "doubts": ["Some of these results are doubtful; see the notes after them."], "sort": "an attack at a lone pair of the inhibitor's O", "lengths_at_its_top_Å": {"Mo–C, parting": 2.63, "Mo–O, forming": 2.31}, "reaction_energy_with_the_by_product_in_the_gas_eV": {"r²SCAN+rVV10": 0.52, "rev-vdW-DF2": 0.58, "optB88-vdW": 0.19, "HSE06-D3(BJ)": 0.41, "ωB97M-V": 0.11, "spread": "0.47 eV (90%)"}, "desorption_barrier_of_the_by_product_eV": {"r²SCAN+rVV10": 0.11, "rev-vdW-DF2": 0.11, "optB88-vdW": 0.14, "HSE06-D3(BJ)": 0.13, "ωB97M-V": 0.07, "spread": "0.07 eV (64%)"}, "vibrations": "calculated and estimated", "log10_prefactor_per_second_at_250_C": 13.2, "notes_on_the_results": {"doubts": ["Its saddle wasn't followed down to the reactants and the products."]}}, "other_reactions": [{"equation": "O–H* + Mo(cht)(CO)₃ → O–Mo(CO)₃(cht·H)*", "r²SCAN+rVV10": {"reaction_energy_eV": 0.48}, "notes_on_the_results": {"doubts": ["At 250 °C its product mostly falls back."]}}], "notes_on_the_results": {"doubts": ["D3's coefficients for Mo switch near these structures, by a step of about 0.11 eV for each such atom, so HSE06-D3(BJ)'s values are less sure."]}}}, "comparison": {"about": "These are calculated steps on ideal slabs, and no forecast of whether or where a film grows, even where the methods agree. A rule that we built on such steps called 22 of 50 published cases of selective deposition rightly (44%), where always saying “no selectivity” gets 25. What follows comes from the same states as the rates above. The precursor's uptake is how often an empty site gains it for at least a second. Where the bound molecule stays that long, every collision is assumed to count, less any that a calculated saddle before that state turns back. Otherwise it's the collisions times the chance of its likeliest reaction that leaves its central atom there. It has a range where a product can fall back or carry that atom off, or where the whole molecule, if it ignored its neighbours, would fill most sites but leaves within a second, as the further step that uses that state up takes a second or no time. Where r²SCAN+rVV10 has a by-product leave within that second, its calculated exit is the further step, and gives no range. By our own criterion the inhibitor stays where a lone molecule takes the layer's form within 100 s at 100 Pa, and then can't return to the gas within a second. A form that loses an H to a metal, or an acidic one to a bare metallic nitride's N or a metal's adsorbed O (whose hop to the metal is assumed), stays instead unless it's over 0.2 eV uphill in free energy, with that H adsorbed or gone as H₂ at 0.1 Pa, and always where we lack the H's energy. The layer is then taken to be complete, unless heat removes one of its molecules, or takes one over the top of a scission on a metal (other than a β hydrogen's), within a second, which may only thin it, and the precursor then has no rate. Nor has it where a form that wouldn't last crosses such a top, or loses one of two fragments other than H, sooner than it returns to the gas. Otherwise, where no form stays the surface is taken to be clean, though a few molecules may still break there, and where only another form does, whose layer wasn't calculated, the precursor has no rate. A layer is full by our own cut-off on what a further molecule gains, and a missing molecule's site is as it was before the inhibitor came. Further bonds, cross-links and reactions of a molecule's leftover ligands are left out, and only a few sorts of loss were searched. A form that has given off a by-product is assumed not to return, though on a hydroxylated oxide it might, by taking a neighbouring OH's proton.", "the_inhibitor's_fate": {"TiN(100)": {"note": "These leave out a possible way of decomposing, which wasn't searched.", "r²SCAN+rVV10": ["stays", "stays", "stays"], "rev-vdW-DF2": ["stays", "stays", "stays"], "optB88-vdW": ["stays", "stays", "stays"]}, "SiO₂": {"r²SCAN+rVV10": ["stays", "stays", "stays"], "rev-vdW-DF2": ["stays", "stays", "stays"], "optB88-vdW": ["stays", "stays", "stays"], "HSE06-D3(BJ)": ["stays", "stays", "stays"], "ωB97M-V": ["stays", "stays", "stays"]}}, "log10_of_the_precursor's_uptake_on_TiN(100)_over_that_on_SiO₂": {"without the inhibitor": {"r²SCAN+rVV10": [6.4, "5.8 to 8.5", "5.7 to 10.0"], "rev-vdW-DF2": ["5.8 to 7.6", "5.7 to 9.6", "3.5 to 11.0"], "optB88-vdW": ["0.0 to 3.7", "2.8 to 6.5", "2.8 to 7.9"], "spread": [6.4, 3.1, 3.1]}}, "at_250_C": {"the inhibitor": "By r²SCAN+rVV10, on TiN(100) the inhibitor stays, and on SiO₂ it stays. On TiN(100) the layer may decompose far sooner than calculated, by a scission that wasn't searched.", "without the inhibitor": "By r²SCAN+rVV10, on TiN(100) the precursor binds by 2.3 eV and stays, and is assumed to be taken up at every collision, which is an upper limit, as any barrier on its way in is left out. On TiN(100) its bound state already has a bond far longer than in the gas, and so is partly reacted. On SiO₂ the precursor is taken up by reacting (O–H* + Mo(cht)(CO)₃ → O–Mo(CO)₃(cht·H)*), at about 10^-4 s⁻¹, or at about 10^-2 s⁻¹ if that product, which can fall back, is used up at once. On SiO₂ that reaction may have an easier way than the one that is given, so the rate may be too low. Its calculated uptake is at least tenfold faster on TiN(100) by all 3 methods."}}, "run_times": {"about": "Measured hours of all the calculations that this pair draws on, most of which other records share. A card is a GPU.", "programs": ["dft", "dft", "PET-MAD-S 1.6.0", "dft-python", "simple-dftd3 1.7"], "r²SCAN+rVV10": {"core_hours": 3336.91, "card_hours": 2.23}, "rev-vdW-DF2": {"core_hours": 344.6}, "optB88-vdW": {"core_hours": 329.58}, "HSE06-D3(BJ)": {"core_hours": 41.47, "card_hours": 0.19}, "ωB97M-V": {"core_hours": 268.01, "card_hours": 0.39}, "searches, and other runs": {"core_hours": 1787.88, "card_hours": 0.35}}}